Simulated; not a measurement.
{"property": "hyperfine couplings of a paramagnetic defect, as ESR and ENDOR would see them", "host": "hexagonal La₂O₃", "formula": "La2O3", "defect": "N on a site of O next to Si on a site of La", "symbol": "N_O–Si_La", "charge": 3, "spin_S": "1/2", "lies_on": "site 2 of O's 2 kinds (4 La at a mean 2.39 Å in the crystal)", "method": "Every coupling is calculated by DFT, and not measured, in the plane-wave PAW program VASP 6.6.1 (a patched build), with the tensors as in Szász, Hornos, Marsman and Gali (Phys. Rev. B 88, 075202). Each is under its method's name: the screened hybrid HSE06; DD-PBE0, an unscreened hybrid with a share of 1/ε∞ = 0.225 of exact exchange (with ε∞ from r²SCAN in our DFT code); the meta-GGA r²SCAN; or the GGA PBEsol. With less exact exchange a trapped carrier tends to spread further. The cell has 120 sites, on r²SCAN's lattice from our DFT code, with the Γ point alone, a cutoff of 400 eV and the PAW files La_GW, N, O and Si_GW. The starting structure and the spin came from an earlier search over sites, shapes and spins, in r²SCAN and HSE06 in our DFT code. HSE06 relaxed it at that spin, aiming at forces under 0.05 eV/Å. Each method was then made self-consistent at that one structure and spin, from HSE06's orbitals. The contact term includes VASP's perturbative term for the core's polarisation at N and O, which VASP finds with a GGA's potential in every method. It leaves out the frozen core's polarisation at La and Si. No quadrupole coupling is given for La, as the field gradient there depends too much on the PAW file or on spin–orbit coupling. The calculation is scalar-relativistic, with no spin–orbit coupling, and so has no g shift and no orbital term. It has no vibrations either. Nuclear spins, moments and abundances are from EasySpin's table, after Stone (IAEA INDC(NDS)-0658 and 0650).", "lab_check": "For nuclei other than transition-metal guests' own, the method passed its check against 73 measured couplings of 45 centres: HSE06's median error in a coupling's size was 7%, with 65 within 30%. DD-PBE0's was 7%, r²SCAN's 10% and PBEsol's 19%. HSE06's median error in 16 measured quadrupole couplings' sizes was 8%, and 58 of 71 centres had the point group of their source's model. Signs weren't checked, and many of the measured values were read from abstracts or from others' tables. Another 8 measured centres have no finished calculation.", "known_error": "In tests in HSE06 on a few centres, the largest coupling of the atom with the most spin changed by up to 7% in a cell twice as large (5 centres, in SiC, AlN, Si₃N₄ and HfO₂), by up to 3% with a higher cutoff and finer grids (9 centres), and by under 1% when relaxed further (10). In the first two of those tests, weaker couplings changed by up to 11% and 6%. All of those were at the Γ point. For five more centres in smaller cells of InGaZnO₄, In₂O₃ and ZnO, three of them at a mean-value point, the higher cutoff and finer grids changed none by over 4%. In narrower gaps the spin reaches further, and the errors are larger: for Se⁺ in Si, in PBEsol, 512 sites on a mesh changed the nearest Si's coupling by about 20%, and a weaker one by over a factor of two. Each PAW file was tested on a few small radicals or free ions, against all-electron X2C in PySCF in the same functional, with the coupling's operator by our own code. Each isotope below has VASP's error in a for the worst test with s-like spin, and for the worst with pure p or d spin, whose a comes from polarisation alone, where there was such a test. Those errors are percentages of the all-electron HSE06 value, and a positive one lies on the side away from zero. With p or d spin, much of r²SCAN's and PBEsol's difference from HSE06 in a is this error in the core's treatment, so b and the atoms' spins compare the functionals more fairly. The field gradients weren't tested in that way. Quadrupole couplings of B, Zn, Ga, Ge and In may be somewhat off. Searching 61 defects again, with three times the random moves, found a lower state at 7 of their 183 stable charges (4%).", "definitions": "Couplings are for H = S·A·I, with the state's whole spin S, and include the sign of the isotope's magnetic moment. The isotropic part a is the contact term. The axial part b is half of the dipolar principal value of largest size, so an axial tensor has a + 2b along its axis and a − b across it. At g = 2, 28.0 MHz splits a line by 1 mT. Vzz is the electric field gradient's principal value of largest size, and η is |Vxx − Vyy|/|Vzz|. In the methods other than HSE06, b and Vzz are from the principal values whose axes lie nearest to HSE06's. An atom's spin is the net spin, in electrons, of all the space that is nearer to it than to any other atom, so a vacancy's is shared among its neighbours. The parts by angular momentum are those within its PAW sphere, which misses much of a diffuse orbital and can take in some of a neighbour's. Places are in Å from the defect's middle. They and the axes are in the Cartesian frame of the primitive cell below. A small v is a vacancy.", "structure_in_HSE06": {"in_words": "One N lies between the sites, with 1 O at 1.36 Å, 1 Si at 1.82 Å and 2 La at 2.71 to 3.01 Å. One Si lies 0.71 Å from a 7-fold site of La, with 3 O at 1.63 to 1.64 Å and 1 N at 1.82 Å. A 4-fold site of O is empty, 1.50 Å from the N and 2.54 Å from the Si. Those two atoms are 1.82 Å apart.", "atoms_as_element_x_y_z_spin": ["N 0.03 0.37 0.62 0.65", "Si 1.12 -0.76 -0.30 0.01", "O 0.67 1.18 1.50 0.28", "O 0.97 -2.34 0.02 0.01", "O 2.56 0.02 -0.24 0.00", "O 0.65 -0.62 -1.87 0.01", "La -1.23 2.76 0.38 0.00", "La -3.18 -0.82 0.44 0.00", "O -2.94 -0.65 -1.96 0.00", "O -1.16 2.54 -1.98 0.00", "La -1.19 0.44 -3.05 0.00", "O -3.02 1.44 1.70 0.00", "La -1.22 0.26 3.35 0.00", "O -1.57 -1.98 1.94 0.02", "La 2.83 0.39 -2.87 0.00", "O 3.19 -1.98 2.05 0.00", "La 0.82 -2.98 -2.89 0.00", "O 0.83 3.79 -0.23 0.00", "O 0.81 -0.76 3.96 0.00", "La 2.83 2.65 0.34 0.00", "La 4.80 -0.83 0.38 0.00", "La 2.82 -4.08 0.39 0.00"]}, "spin_on_all_atoms_by_element": {"HSE06": {"La": 0.01, "N": 0.65, "O": 0.34, "Si": 0.01}, "DD-PBE0": {"La": 0.01, "N": 0.64, "O": 0.34, "Si": 0.01}, "r²SCAN": {"La": 0.01, "N": 0.63, "O": 0.35, "Si": 0.0}, "PBEsol": {"La": 0.02, "N": 0.58, "O": 0.39, "Si": 0.01}}, "isotopes": {"¹⁴N": {"I": "1", "γ/2π_MHz/T": 3.078, "Q_barn": 0.02044, "natural_abundance_percent": 99.632, "tests_on_radicals": {"with s-like spin": {"all_electron_a_in_HSE06_MHz": 127, "VASP's_error_percent": {"HSE06": 2, "r²SCAN": 13, "PBEsol": 5}}, "with pure p spin": {"all_electron_a_in_HSE06_MHz": 26.2, "VASP's_error_percent": {"HSE06": 6, "r²SCAN": 67, "PBEsol": 22}}, "VASP's_error_in_b_in_HSE06_percent": 3}}, "²⁹Si": {"I": "1/2", "γ/2π_MHz/T": -8.465, "natural_abundance_percent": 4.6832, "tests_on_radicals": {"with s-like spin": {"all_electron_a_in_HSE06_MHz": -416, "VASP's_error_percent": {"HSE06": 1, "r²SCAN": -5, "PBEsol": 2}}, "with pure p spin": {"all_electron_a_in_HSE06_MHz": -145, "VASP's_error_percent": {"HSE06": 3, "r²SCAN": -15, "PBEsol": 8}}, "VASP's_error_in_b_in_HSE06_percent": -1}}, "¹⁷O": {"I": "5/2", "γ/2π_MHz/T": -5.774, "Q_barn": -0.0256, "natural_abundance_percent": 0.038, "tests_on_radicals": {"with s-like spin": {"all_electron_a_in_HSE06_MHz": -275, "VASP's_error_percent": {"HSE06": 3, "r²SCAN": 15, "PBEsol": 6}}, "with pure p spin": {"all_electron_a_in_HSE06_MHz": -58.8, "VASP's_error_percent": {"HSE06": 5, "r²SCAN": 69, "PBEsol": 19}}, "VASP's_error_in_b_in_HSE06_percent": 2}}, "¹³⁹La": {"I": "7/2", "γ/2π_MHz/T": 6.061, "Q_barn": 0.2, "natural_abundance_percent": 99.91, "tests_on_radicals": {"with pure d spin": "none", "with s-like spin": {"all_electron_a_in_HSE06_MHz": 2920, "VASP's_error_percent": {"HSE06": -8, "r²SCAN": -11, "PBEsol": -17}}, "VASP's_error_in_b_in_HSE06_percent": -2}}}, "about_the_shells": "No symmetry was imposed on the runs. The approximate point group has those of the crystal's operations that keep the nearby atoms within 0.07 Å (0.2 Å in a flexible network, if its bonds match), and the main spins and their couplings within 15%, in HSE06 or on a mesh if one was run. Spins and tensors are averaged over it, since the supercell and its k-point often have less symmetry than the defect. Where they split like nuclei by more than that, the group found is too low. A shell is the nuclei of one element that lie about as far from the defect's middle and whose principal values match within about 5% of the largest, by symmetry or by chance. Its values are their mean, and its place, neighbours and axis are those of one of them. Only the defect's own atoms, those with the most spin and the most strongly coupled are given, and none that lies nearly as close to the defect's image in the next cell. The values are for one frozen structure, whose spin can be gathered on fewer atoms than ESR finds. A real centre that hops or tunnels between like distortions shows their average, and one on another of the host's sites may differ.", "approximate_point_group": "C1", "shells": [{"nucleus": "¹⁴N", "count": 1, "role": "the defect's own and the one with the most spin in HSE06", "place_Å": "0.03 0.37 0.62", "neighbours": "1 O at 1.36 Å, 1 Si at 1.82 Å and 2 La at 2.71 to 3.01 Å", "spin_on_each_atom": {"HSE06": 0.646, "DD-PBE0": 0.642, "r²SCAN": 0.633, "PBEsol": 0.581}, "spin_in_its_sphere_in_HSE06": {"s": 0.018, "p": 0.424}, "isotropic_a_MHz": {"HSE06": 28.6, "DD-PBE0": 27.3, "r²SCAN": 47.3, "PBEsol": 18.1}, "core's_part_of_a_in_HSE06_MHz": -33.2, "axial_b_MHz": {"HSE06": 33.5, "DD-PBE0": 33.3, "r²SCAN": 33.7, "PBEsol": 29.5}, "principal_values_in_HSE06_MHz": [95.7, -5.86, -3.93], "axis_of_b_in_HSE06": "-0.26 -0.63 0.73", "quadrupole_coupling_eQVzz/h_MHz": {"HSE06": -5.13, "DD-PBE0": -5.11, "r²SCAN": -5.14, "PBEsol": -4.69}, "η_in_HSE06": 0.72}, {"nucleus": "²⁹Si", "count": 1, "role": "the defect's own", "place_Å": "1.12 -0.76 -0.30", "from_the_nearest_atom_with_the_most_spin_Å": 1.82, "neighbours": "3 O at 1.63 to 1.64 Å and 1 N at 1.82 Å", "spin_on_each_atom": {"HSE06": 0.006, "DD-PBE0": 0.006, "r²SCAN": 0.004, "PBEsol": 0.008}, "spin_in_its_sphere_in_HSE06": {"s": -0.003, "p": -0.004, "d": 0.004}, "isotropic_a_MHz": {"HSE06": 25.3, "DD-PBE0": 24.7, "r²SCAN": 26.9, "PBEsol": 21.3}, "axial_b_MHz": {"HSE06": -1.04, "DD-PBE0": -1.04, "r²SCAN": -1.02, "PBEsol": -1.07}, "principal_values_in_HSE06_MHz": [26.8, 26.0, 23.3], "axis_of_b_in_HSE06": "-0.24 0.96 -0.16"}, {"nucleus": "¹⁷O", "count": 1, "place_Å": "0.67 1.18 1.50", "from_the_nearest_atom_with_the_most_spin_Å": 1.36, "neighbours": "1 N at 1.36 Å and 4 La at 2.71 to 3.03 Å", "spin_on_each_atom": {"HSE06": 0.279, "DD-PBE0": 0.28, "r²SCAN": 0.275, "PBEsol": 0.286}, "spin_in_its_sphere_in_HSE06": {"s": 0.005, "p": 0.224}, "isotropic_a_MHz": {"HSE06": -28.6, "DD-PBE0": -26.8, "r²SCAN": -43.1, "PBEsol": -12.7}, "core's_part_of_a_in_HSE06_MHz": 40.0, "axial_b_MHz": {"HSE06": -49.0, "DD-PBE0": -49.0, "r²SCAN": -47.4, "PBEsol": -47.0}, "principal_values_in_HSE06_MHz": [-127, 22.3, 18.5], "axis_of_b_in_HSE06": "-0.26 -0.62 0.74", "quadrupole_coupling_eQVzz/h_MHz": {"HSE06": -11.4, "DD-PBE0": -11.4, "r²SCAN": -11.5, "PBEsol": -10.6}, "η_in_HSE06": 0.76}, {"nucleus": "¹³⁹La", "count": 1, "place_Å": "-1.22 0.26 3.35", "from_the_nearest_atom_with_the_most_spin_Å": 3.01, "neighbours": "7 O at 2.33 to 2.80 Å and 1 N at 3.01 Å", "spin_on_each_atom": {"HSE06": 0.002, "DD-PBE0": 0.002, "r²SCAN": 0.003, "PBEsol": 0.005}, "spin_in_its_sphere_in_HSE06": {"f": 0.001}, "isotropic_a_MHz": {"HSE06": -17.3, "DD-PBE0": -16.8, "r²SCAN": -15.4, "PBEsol": -11.1}, "axial_b_MHz": {"HSE06": -2.66, "DD-PBE0": -2.63, "r²SCAN": -2.41, "PBEsol": -2.13}, "principal_values_in_HSE06_MHz": [-22.6, -17.2, -12.2]}, {"nucleus": "¹³⁹La", "count": 1, "place_Å": "2.83 2.65 0.34", "from_the_nearest_atom_with_the_most_spin_Å": 3.63, "neighbours": "7 O at 2.30 to 2.86 Å", "spin_on_each_atom": {"HSE06": 0.003, "DD-PBE0": 0.003, "r²SCAN": 0.004, "PBEsol": 0.006}, "spin_in_its_sphere_in_HSE06": {"p": 0.001, "f": 0.001}, "isotropic_a_MHz": {"HSE06": 8.1, "DD-PBE0": 8.25, "r²SCAN": 11.2, "PBEsol": 9.62}, "axial_b_MHz": {"HSE06": 3.36, "DD-PBE0": 3.45, "r²SCAN": 3.73, "PBEsol": 4.44}, "principal_values_in_HSE06_MHz": [14.8, 4.83, 4.67], "axis_of_b_in_HSE06": "0.74 0.45 -0.49"}, {"nucleus": "¹⁷O", "count": 1, "place_Å": "-1.57 -1.98 1.94", "from_the_nearest_atom_with_the_most_spin_Å": 3.13, "neighbours": "5 La at 2.41 to 2.99 Å", "spin_on_each_atom": {"HSE06": 0.023, "DD-PBE0": 0.024, "r²SCAN": 0.031, "PBEsol": 0.041}, "spin_in_its_sphere_in_HSE06": {"s": 0.001, "p": 0.021}, "isotropic_a_MHz": {"HSE06": -6.05, "DD-PBE0": -5.93, "r²SCAN": -8.16, "PBEsol": -5.46}, "core's_part_of_a_in_HSE06_MHz": 3.35, "axial_b_MHz": {"HSE06": -4.0, "DD-PBE0": -4.1, "r²SCAN": -5.26, "PBEsol": -6.19}, "principal_values_in_HSE06_MHz": [-14.0, -2.06, -2.04], "axis_of_b_in_HSE06": "0.59 0.68 -0.44", "quadrupole_coupling_eQVzz/h_MHz": {"HSE06": 1.15, "DD-PBE0": 1.13, "r²SCAN": 0.93, "PBEsol": 0.89}, "η_in_HSE06": 0.21}, {"nucleus": "¹³⁹La", "count": 1, "place_Å": "-1.23 2.76 0.38", "from_the_nearest_atom_with_the_most_spin_Å": 2.71, "neighbours": "6 O at 2.30 to 2.71 Å and 1 N at 2.71 Å", "spin_on_each_atom": {"HSE06": 0.002, "DD-PBE0": 0.002, "r²SCAN": 0.001, "PBEsol": 0.003}, "isotropic_a_MHz": {"HSE06": -9.4, "DD-PBE0": -9.12, "r²SCAN": -8.72, "PBEsol": -7.15}, "axial_b_MHz": {"HSE06": 2.79, "DD-PBE0": 2.81, "r²SCAN": 2.9, "PBEsol": 3.01}, "principal_values_in_HSE06_MHz": [-13.2, -11.2, -3.82], "axis_of_b_in_HSE06": "0.00 0.68 0.73"}, {"nucleus": "¹⁷O", "count": 1, "place_Å": "0.65 -0.62 -1.87", "from_the_nearest_atom_with_the_most_spin_Å": 2.75, "neighbours": "1 Si at 1.64 Å and 3 La at 2.43 to 2.59 Å", "spin_on_each_atom": {"HSE06": 0.015, "DD-PBE0": 0.015, "r²SCAN": 0.017, "PBEsol": 0.02}, "spin_in_its_sphere_in_HSE06": {"s": 0.001, "p": 0.012}, "isotropic_a_MHz": {"HSE06": -4.12, "DD-PBE0": -4.07, "r²SCAN": -5.01, "PBEsol": -3.81}, "core's_part_of_a_in_HSE06_MHz": 1.98, "axial_b_MHz": {"HSE06": -2.77, "DD-PBE0": -2.8, "r²SCAN": -3.23, "PBEsol": -3.25}, "principal_values_in_HSE06_MHz": [-9.66, -1.45, -1.23], "axis_of_b_in_HSE06": "-0.24 0.75 0.61", "quadrupole_coupling_eQVzz/h_MHz": {"HSE06": -2.24, "DD-PBE0": -2.23, "r²SCAN": -2.1, "PBEsol": -1.98}, "η_in_HSE06": 0.49}], "agreement_between_methods": {"about": "Each is against HSE06. The overlap is 1 − Σ|s − s′|/Σ(|s| + |s′|) over all atoms, and is 1 where their spins are the same. The counts and the mean are over the shells above that have a principal value of 5 MHz or more in HSE06, and the mean is of the changes' sizes, in the principal value whose axis lies nearest to that of HSE06's largest. DD-PBE0 has nearly HSE06's share of exact exchange in this host, so their agreement is little test.", "DD-PBE0": {"overlap_of_the_atoms'_spins": 1.0, "shells_with_the_same_sign_of_a": "8 of 8", "same_strongest_shell": true, "mean_change_in_the_largest_principal_value_percent": 2}, "r²SCAN": {"overlap_of_the_atoms'_spins": 0.98, "shells_with_the_same_sign_of_a": "8 of 8", "same_strongest_shell": true, "mean_change_in_the_largest_principal_value_percent": 16}, "PBEsol": {"overlap_of_the_atoms'_spins": 0.94, "shells_with_the_same_sign_of_a": "8 of 8", "same_strongest_shell": true, "mean_change_in_the_largest_principal_value_percent": 20}}, "host_crystal": {"space_group": "P-3m1", "primitive_cell_Å": ["3.9352 0.0000 0.0000", "-1.9676 3.4080 0.0000", "0.0000 0.0000 6.1270"], "supercell_matrix": [[2, 4, 0], [2, -2, 0], [-1, -2, -2]], "nearest_image_Å": 13.6}, "run_times": ["a rough start in PBEsol or PBEsol+U, an HSE06 relaxation, and the couplings in HSE06 and then in the three other methods, in VASP (120 atoms): 15,145 s on 16 vCPUs (AMD EPYC)."]}